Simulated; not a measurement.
{"material": "amorphous SiO₂/largely crystalline HfO₂ with an oxide layer of 75% Pm and 25% Lu", "family": "dipole layers between amorphous silica and largely crystalline hafnia", "design": {"dopant": "Pm", "codopant": "Lu", "share": 25}, "added_cations_1e14_per_cm2": {"Lu": 1.81, "Pm": 5.44}, "method": "Learned potentials made this structure. NEP89 quenched the two films, and PET-MAD relaxed them, and then, with every mass set to 25 u, melted the middle of the stack at 5000 K, held it at 3200 K for 4.5 ps, cooled it to 1400 K in 9 ps and then to 100 K, and relaxed it. r²SCAN in our DFT code at 500 eV (PAW, Γ point, dipole correction) then relaxed it for up to 12 steps, towards 0.12 eV/Å. Atoms tagged 0 stayed where the potentials put them, and those tagged 2 moved as one body. The undoped stacks' and crystalline oxides' values were calculated beforehand in our DFT code, with the same PAW files. A threshold shift is the vacuum step of a blank, which is the same stack with a layer of HfO₂, less this stack's. The learned potential is poor for open 4f shells, so it melted La in place of Pm, and only the DFT relaxation tells the two apart. There Pm is trivalent, with its 4f electrons held in the core, so their levels are left out of the gap.", "check_against_measurements": "This method missed its check: for six elements, differences between mean shifts were 0.32 V off, where 0.25 was allowed and predicting no change gives 0.44. That supports a large change's direction, and not its size. The other quantities are unchecked. No measured shift was compared for Lu. No measured shift was compared for Pm.", "limits": "There is no silicon channel, gate metal or fixed charge, and the layer was put at the interface by hand. The potentials have no explicit long-range electrostatics. PET-MAD's energies favour large dipoles more than r²SCAN's do, so it probably exaggerates differences between layers. The slab's free faces can set its gap. The melt's height is fixed by an assumed volume for each oxide, which the added thickness mostly repeats.", "note": "This is one small glass. Its step scatters from glass to glass by 0.6 to 1.2 V, depending on the layer, so only the mean of many is a prediction. A state's shares are as our DFT code divides it among the atoms, and another division would give other shares.", "caution": "Some of these results are doubtful; see the notes after them.", "zero_of_the_shifts": "The blank only adds HfO₂ to HfO₂, which should shift nothing, yet its vacuum step lies 0.26 ± 0.05 V from that of the stack with no layer, for an unknown cause. So the zero of these shifts is unsure by about that much, and those from the blank were mostly more negative than the measured ones.", "threshold_shift_of_all_cells_V": {"mean": -0.465, "standard_error": 0.071, "cells": 128, "mean_from_the_stack_with_no_layer": -0.201}, "r2SCAN": {"vacuum_step_hafnia_less_silica_eV": -1.245, "slab_gap_eV": 4.132, "highest_filled_state_shares": {"Si": 0.02, "O": 0.95, "Hf": 0.02, "Lu": 0.0, "Pm": 0.01}, "lowest_empty_state_shares": {"Si": 0.0, "O": 0.4, "Hf": 0.6, "Lu": 0.0, "Pm": 0.0}, "threshold_shift_V": -0.667, "largest_force_left_eV_per_angstrom": 0.088, "dopants": {"Lu": {"effective_coordination_number": 5.36, "oxygen_bond_angstrom": 2.198, "share_of_its_oxygens_on_Si": 0.36, "share_of_its_oxygens_on_Hf": 0.64}, "Pm": {"effective_coordination_number": 5.36, "oxygen_bond_angstrom": 2.377, "share_of_its_oxygens_on_Si": 0.6, "share_of_its_oxygens_on_Hf": 0.4}}, "Si_O_Si_bridges": 39, "oxygens_on_one_Si": 18, "O_O_bonds": 0}, "structure_from_the_learned_potentials": {"cell_angstrom": [10.5, 10.5, 29.0], "elements": "Si Si O O O O Si Si O Si Si Si O O Si O O O O O Si Si Si O Si Si O O Si Si O Si O O O O O Si Si O O O O O O O O O O O Si O Si O O O Si O O O Si O O O O O O O O Si Si O O O O O O O O Hf Hf O Hf Hf O O Hf O O Hf Hf O O O Hf O O O O O O O Hf O O Hf Hf Hf Hf O O Hf Hf O O O Hf Hf O O O O O O Hf O O Hf Hf O O O O Hf O O Hf O O O Hf O Hf O O Lu O Pm O Pm O O Pm Lu O O O Pm Pm O O Pm O O", "tags": "01010001011101111101010101100000111011110001101110110101101000011001101012222211222222211221121212121111111222211221222111212212121221111122111111111111111111111111", "positions_angstrom": [[0.085, 1.847, 6.107], [1.137, 8.307, 9.183], [5.733, 1.923, 8.77], [1.664, 4.368, 10.938], [9.48, 2.924, 5.476], [9.494, 8.159, 6.047], [8.336, 3.964, 6.103], [0.684, 0.089, 11.362], [6.788, 7.422, 5.817], [3.318, 4.344, 10.906], [6.112, 1.66, 10.379], [4.415, 2.082, 12.628], [6.843, 3.628, 5.528], [2.851, 9.746, 15.532], [4.39, 7.394, 11.111], [3.944, 5.808, 10.912], [5.796, 7.527, 11.96], [3.079, 4.302, 18.434], [8.656, 5.58, 5.998], [7.251, 3.057, 15.889], [0.212, 9.227, 6.398], [0.568, 3.116, 11.012], [4.4, 2.756, 8.375], [3.818, 6.265, 16.61], [8.275, 7.118, 6.479], [8.799, 7.592, 9.525], [1.281, 9.449, 10.344], [4.267, 8.167, 5.036], [3.259, 9.254, 5.786], [3.869, 7.798, 8.154], [1.657, 8.867, 5.675], [5.261, 3.991, 5.789], [6.958, 2.837, 11.062], [8.32, 6.752, 10.786], [1.025, 10.111, 12.852], [4.216, 2.88, 5.164], [3.249, 8.17, 11.908], [6.637, 4.245, 16.754], [5.869, 8.077, 13.5], [3.659, 3.473, 9.597], [1.594, 2.156, 5.558], [10.28, 0.24, 5.911], [2.362, 7.375, 8.582], [4.671, 7.917, 9.562], [9.536, 0.275, 11.348], [8.092, 7.309, 8.099], [8.607, 1.382, 9.111], [3.24, 1.335, 13.444], [3.997, 4.53, 14.688], [3.715, 9.208, 7.356], [4.615, 5.839, 15.309], [8.688, 9.195, 9.554], [5.203, 6.975, 5.715], [4.82, 7.101, 14.319], [8.313, 3.641, 7.683], [7.739, 4.519, 17.979], [8.441, 0.149, 10.138], [0.012, 2.103, 7.709], [10.463, 7.254, 9.644], [4.516, 6.73, 7.155], [3.172, 1.799, 5.835], [5.078, 5.465, 5.089], [3.427, 1.845, 7.446], [10.323, 3.444, 12.398], [10.004, 3.524, 9.823], [3.462, 0.288, 5.279], [4.916, 3.97, 7.402], [4.716, 1.378, 11.192], [6.912, 0.246, 10.605], [9.313, 2.744, 8.577], [9.643, 5.717, 14.969], [0.502, 9.185, 8.017], [2.915, 9.54, 20.433], [4.292, 4.262, 22.151], [1.816, 2.507, 23.909], [4.625, 6.012, 23.963], [9.874, 2.505, 23.964], [1.816, 6.01, 23.91], [5.466, 0.905, 17.927], [9.346, 5.858, 18.412], [3.182, 9.509, 22.436], [7.064, 9.511, 23.908], [5.77, 7.758, 23.538], [0.518, 4.254, 23.539], [4.292, 0.76, 22.152], [1.764, 7.76, 21.95], [0.517, 7.756, 23.538], [0.561, 1.524, 15.438], [8.062, 2.55, 20.317], [0.52, 0.755, 23.539], [8.433, 9.508, 22.436], [3.72, 3.533, 12.245], [8.288, 5.943, 20.204], [9.544, 0.756, 22.151], [3.974, 2.419, 18.35], [7.015, 7.756, 21.951], [8.228, 9.438, 16.414], [1.816, 9.507, 23.909], [0.432, 9.323, 19.634], [7.066, 6.011, 23.91], [5.745, 9.467, 19.69], [5.879, 7.425, 18.082], [6.742, 4.098, 19.877], [0.55, 6.456, 19.199], [5.696, 5.86, 19.974], [1.827, 7.848, 19.882], [4.182, 6.016, 18.547], [3.181, 6.011, 22.436], [5.767, 0.758, 23.538], [4.624, 9.508, 23.963], [7.062, 2.507, 23.908], [4.612, 9.405, 18.035], [9.411, 9.738, 18.245], [9.875, 6.006, 23.961], [1.764, 4.258, 21.953], [3.002, 2.206, 16.56], [8.431, 2.505, 22.437], [8.432, 6.006, 22.436], [4.622, 2.512, 23.964], [8.417, 7.809, 18.344], [3.005, 0.332, 18.314], [5.408, 3.963, 17.786], [9.542, 4.254, 22.152], [5.504, 2.503, 19.931], [3.182, 2.511, 22.436], [7.014, 0.758, 21.952], [2.633, 2.368, 20.077], [5.767, 4.26, 23.54], [1.763, 0.428, 16.593], [7.012, 4.26, 21.953], [8.203, 0.85, 18.214], [1.765, 0.761, 21.951], [9.543, 7.757, 22.149], [6.958, 7.745, 19.83], [0.414, 1.082, 18.34], [2.92, 6.079, 20.312], [6.862, 0.839, 19.719], [5.592, 9.129, 16.345], [4.293, 7.76, 22.15], [9.874, 9.506, 23.963], [1.657, 0.537, 19.861], [10.304, 4.083, 18.527], [7.161, 7.79, 16.403], [8.186, 9.558, 20.247], [1.186, 1.61, 10.919], [1.514, 4.397, 19.766], [8.312, 0.897, 14.336], [9.723, 9.618, 14.551], [8.914, 6.343, 16.331], [6.268, 0.652, 15.368], [7.293, 7.983, 14.313], [0.077, 4.483, 15.502], [2.11, 3.282, 14.648], [3.149, 9.662, 13.46], [5.713, 2.185, 13.568], [8.633, 5.114, 13.813], [5.331, 9.605, 13.602], [10.008, 5.957, 11.996], [7.947, 2.907, 13.146], [10.371, 6.93, 14.12], [6.235, 5.59, 15.889], [9.53, 2.587, 16.96], [3.252, 7.899, 18.475], [0.252, 9.502, 16.731]]}, "structure_after_r2SCAN": {"cell_angstrom": [10.5, 10.5, 29.0], "elements": "Si Si O O O O Si Si O Si Si Si O O Si O O O O O Si Si Si O Si Si O O Si Si O Si O O O O O Si Si O O O O O O O O O O O Si O Si O O O Si O O O Si O O O O O O O O Si Si O O O O O O O O Hf Hf O Hf Hf O O Hf O O Hf Hf O O O Hf O O O O O O O Hf O O Hf Hf Hf Hf O O Hf Hf O O O Hf Hf O O O O O O Hf O O Hf Hf O O O O Hf O O Hf O O O Hf O Hf O O Lu O Pm O Pm O O Pm Lu O O O Pm Pm O O Pm O O", "tags": "01010001011101111101010101100000111011110001101110110101101000011001101012222211222222211221121212121111111222211221222111212212121221111122111111111111111111111111", "positions_angstrom": [[0.085, 1.847, 6.107], [1.132, 8.305, 9.187], [5.733, 1.923, 8.77], [1.608, 4.343, 10.97], [9.48, 2.924, 5.476], [9.494, 8.159, 6.047], [8.336, 3.964, 6.103], [0.655, 0.041, 11.403], [6.788, 7.422, 5.817], [3.267, 4.33, 10.89], [6.094, 1.637, 10.376], [4.331, 2.025, 12.602], [6.843, 3.628, 5.528], [2.897, 9.857, 15.708], [4.327, 7.391, 11.066], [3.864, 5.807, 10.904], [5.758, 7.524, 11.847], [2.791, 4.442, 18.155], [8.656, 5.58, 5.998], [7.141, 3.17, 15.634], [0.212, 9.227, 6.398], [0.506, 3.094, 11.02], [4.4, 2.756, 8.375], [3.536, 6.458, 16.332], [8.275, 7.118, 6.479], [8.792, 7.612, 9.514], [1.26, 9.451, 10.349], [4.267, 8.167, 5.036], [3.259, 9.254, 5.786], [3.869, 7.798, 8.154], [1.657, 8.867, 5.675], [5.261, 3.991, 5.789], [6.944, 2.816, 11.049], [8.275, 6.784, 10.759], [0.984, 10.044, 12.899], [4.216, 2.88, 5.164], [3.217, 8.203, 11.869], [6.368, 4.31, 16.464], [5.814, 8.206, 13.313], [3.622, 3.481, 9.572], [1.594, 2.156, 5.558], [10.28, 0.24, 5.911], [2.362, 7.375, 8.582], [4.662, 7.92, 9.546], [9.496, 0.15, 11.415], [8.092, 7.309, 8.099], [8.654, 1.39, 9.177], [3.132, 1.28, 13.392], [3.578, 4.814, 14.354], [3.715, 9.208, 7.356], [4.333, 6.003, 15.043], [8.694, 9.213, 9.501], [5.203, 6.975, 5.715], [4.681, 7.352, 14.189], [8.313, 3.641, 7.683], [7.382, 4.664, 17.721], [8.433, 0.131, 10.155], [0.012, 2.103, 7.709], [10.452, 7.251, 9.648], [4.516, 6.73, 7.155], [3.172, 1.799, 5.835], [5.078, 5.465, 5.089], [3.427, 1.845, 7.446], [10.224, 3.439, 12.38], [9.997, 3.553, 9.808], [3.462, 0.288, 5.279], [4.916, 3.97, 7.402], [4.693, 1.35, 11.168], [6.898, 0.224, 10.589], [9.313, 2.744, 8.577], [9.475, 5.783, 14.751], [0.502, 9.185, 8.017], [2.475, 9.688, 20.146], [3.834, 4.389, 21.848], [1.358, 2.634, 23.606], [4.167, 6.139, 23.659], [9.417, 2.632, 23.66], [1.358, 6.136, 23.606], [5.119, 1.032, 17.517], [8.988, 5.968, 18.192], [2.724, 9.636, 22.132], [6.607, 9.638, 23.604], [5.312, 7.885, 23.234], [0.06, 4.381, 23.235], [3.834, 0.887, 21.849], [1.307, 7.887, 21.647], [0.06, 7.883, 23.234], [0.327, 1.744, 15.183], [7.652, 2.651, 20.006], [0.063, 0.882, 23.235], [7.975, 9.635, 22.132], [3.648, 3.467, 12.194], [7.894, 6.081, 19.93], [9.087, 0.884, 21.848], [3.63, 2.544, 18.051], [6.557, 7.882, 21.647], [8.024, 9.486, 16.078], [1.358, 9.634, 23.606], [0.062, 9.454, 19.249], [6.608, 6.138, 23.607], [5.339, 9.589, 19.242], [5.577, 7.437, 17.75], [6.34, 4.191, 19.577], [0.205, 6.582, 18.885], [5.3, 5.946, 19.688], [1.454, 7.986, 19.577], [3.83, 6.19, 18.268], [2.723, 6.138, 22.133], [5.31, 0.885, 23.235], [4.166, 9.635, 23.659], [6.605, 2.634, 23.604], [4.174, 9.551, 17.477], [9.1, 9.884, 17.826], [9.418, 6.133, 23.657], [1.307, 4.386, 21.649], [2.672, 2.377, 16.268], [7.974, 2.632, 22.134], [7.974, 6.133, 22.132], [4.164, 2.639, 23.661], [8.076, 7.94, 18.044], [2.661, 0.544, 18.086], [5.107, 3.956, 17.407], [9.084, 4.381, 21.849], [5.11, 2.579, 19.618], [2.724, 2.638, 22.132], [6.557, 0.885, 21.648], [2.214, 2.518, 19.806], [5.309, 4.387, 23.236], [1.457, 0.612, 16.344], [6.554, 4.387, 21.65], [7.852, 0.983, 17.799], [1.307, 0.888, 21.648], [9.085, 7.884, 21.845], [6.555, 7.92, 19.502], [0.072, 1.196, 17.954], [2.531, 6.225, 20.022], [6.474, 0.92, 19.336], [5.494, 9.239, 16.056], [3.836, 7.887, 21.846], [9.417, 9.633, 23.659], [1.268, 0.681, 19.57], [9.951, 4.189, 18.255], [6.924, 7.82, 16.158], [7.764, 9.712, 19.921], [1.101, 1.582, 10.963], [1.178, 4.528, 19.456], [8.229, 0.996, 14.174], [9.422, 9.589, 14.231], [8.701, 6.399, 16.083], [6.272, 0.74, 15.278], [7.242, 8.05, 14.077], [-0.066, 4.569, 15.271], [1.864, 3.353, 14.376], [3.124, 9.588, 13.531], [5.608, 2.215, 13.562], [8.479, 5.143, 13.61], [5.3, 9.741, 13.407], [9.898, 5.872, 11.872], [7.808, 2.958, 13.108], [10.194, 6.981, 13.87], [5.948, 5.632, 15.569], [9.322, 2.743, 16.653], [2.917, 8.055, 18.213], [0.007, 9.643, 16.313]]}, "notes_on_the_results": {"known_limit": "Where our DFT code holds a lanthanide's 4f shell in the core, it uses pslibrary's PAW files with an added f projector. That projector was set by agreement with VASP, so a repeat in VASP isn't wholly independent. "}, "run_times": ["melt and quench of 2 cells with the learned potential PET-MAD, 64 runs (164 atoms): 3,929 to 6,379 s each on 4 vCPUs (AMD EPYC).", "r²SCAN relaxation in our DFT code, 128 runs (164 atoms): 197 to 1,053 s each on 16 vCPUs (AMD EPYC, Intel Xeon).", "HSE06 single point in our DFT code, 4 runs (164 atoms): 778 to 956 s each on 16 vCPUs (AMD EPYC, Intel Xeon)."]}